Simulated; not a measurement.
{"formula": "SrAc2PtO6", "space_group": "P2_1/c", "property": "orbital make-up of the electronic states", "method": {"name": "r²SCAN, with Löwdin's projections of the states", "program": "our DFT code", "known_error": "In our tests on 61 crystals, our DFT code and VASP agreed within 0.05 eV on a centre and 1 point on a share nine times in ten, but another choice of orbitals often changes a share by 10 to 60% of itself, and typically moves a centre by 0.1 eV, or by 0.3 for an early metal's d and 0.7 for a metal's p."}, "notes": ["Our DFT code projects the states on free atoms' orbitals, made orthogonal by Löwdin's method, and our own script averages over energy, so counts and shares are approximate.", "A shell's centre is the mean energy of the middle 80% of its filled states, over all its element's atoms, and its marks are the means around their 10% and 90% points. Its count includes its share of the bonds, so a formally empty shell has one too.", "What a shell has below the lowest energy that is counted, as in the 2s bands of N, O and F, is left out, so its count can be short.", "Energies are from the valence-band top, and states are counted down to −12 eV. A shell may have gaps between its marks, so its centre is a mean and needn't be a level. Weight in a distant band can pull a mark far out, and the centre too.", "The shares of the highest filled and the lowest empty state are means over any states that are degenerate with them. Those within 0.3 eV can differ, since a flatter band nearby can outweigh that state.", "The rest of the states lies in shells that aren't named, such as most elements' outer s, or in no orbital, as between the atoms. Most metals' empty p shells aren't projected on, so their neighbours' counts and shares take in part of that weight.", "The empty d shell of Sr is projected on for the shares, and not for the counts.", "The d shells of Sr and Ac are wide enough to take in part of the neighbours' states, so their weight in the filled states can be too high.", "The f shell of Ac is empty in the free atom, so its count is mixed in from other states, and its weight in the filled states depends much on the projection.", "These states are calculated without spin–orbit coupling, which would split Pt 5d.", "The remaining notes are on the crystal's structure and ground state.", "In our tests on compounds of Rh, Ir, Pd, Pt or Au with oxygen or a halogen, the gap in r²SCAN was typically 30 to 50% narrower than HSE06's, which may itself be too wide.", "With spin–orbit coupling a gap in r²SCAN is usually too narrow, so it needn't be nearer the real one than the gap without."], "values": {"filled_shells": {"Pt 5d": {"electrons_per_atom": 7.6, "centre_eV": -3.35, "lower_mark_eV": -5.4, "upper_mark_eV": -0.2}, "Ac 6d": {"electrons_per_atom": 1.1, "centre_eV": -2.98, "lower_mark_eV": -5.1, "upper_mark_eV": -0.9}, "Ac 5f": {"electrons_per_atom": 0.4, "centre_eV": -2.58, "lower_mark_eV": -5.0, "upper_mark_eV": -0.8}, "O 2p": {"electrons_per_atom": 4.8, "centre_eV": -2.65, "lower_mark_eV": -5.1, "upper_mark_eV": -0.9}}, "shares_within_0.3_eV_of_the_valence_band_top_percent": {"O 2p": 49, "Pt 5d": 43, "Ac 6d": 3, "Ac 5f": 1, "Sr 4d": 1, "the rest": 3}, "shares_within_0.3_eV_of_the_conduction_band_bottom_percent": {"Pt 5d": 44, "O 2p": 32, "Sr 4d": 6, "Ac 6d": 6, "Ac 5f": 2, "the rest": 10}, "shares_of_the_highest_filled_state_percent": {"O 2p": 51, "Pt 5d": 43, "Ac 6d": 2, "Ac 5f": 2, "the rest": 2}, "shares_of_the_lowest_empty_state_percent": {"Pt 5d": 44, "O 2p": 29, "Ac 6d": 8, "Sr 4d": 6, "Ac 5f": 2, "the rest": 11}}, "structure": {"cell": {"a": 5.886, "b": 6.16, "c": 10.241, "beta": 124.36}, "sites": [["Sr", "2a", 0, 0, 0], ["Pt", "2d", 0.5, 0, 0.5], ["Ac", "4e", 0.2649, 0.0554, 0.7485], ["O", "4e", 0.1676, 0.0437, 0.2741], ["O", "4e", 0.2695, 0.6818, 0.0499], ["O", "4e", 0.3881, 0.2249, 0.0625]], "relaxed_in": "r²SCAN", "starting_structure": "a calculated one from the Alexandria database"}, "ground_state": {"method": "r²SCAN", "program": "our DFT code", "energy_above_hull_meV_per_atom": 4, "magnetic_order": "none"}, "run_times": {"this_property": ["Our DFT code, r²SCAN single point with density of states, 2 runs (20 atoms, 60 k-points, 630-point k-mesh for the density of states): 1.8 to 1.9 min each on 16 vCPUs (Intel Xeon).", "Of these, the runs added for the analysis of the shells (methods run: r²SCAN) used 29 vCPU-minutes.", "Of these, the runs added for the analysis of the band edges (methods run: r²SCAN) used 30 vCPU-minutes.", "A calculation may also rest on runs that weren't added for it."]}}